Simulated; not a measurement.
{"formula": "Sc2IrGa", "space_group": "P4/mmm", "property": "optical response and colour of a metal", "method": {"name": "r²SCAN", "program": "dft", "known_error": "In our tests on 21 metals, its reflectance near 633 nm missed the measured one by 4 percentage points in the median, but by 19 to 28 in copper, TiN and AuAl₂, and in an earlier test by 38 in VN."}, "notes": ["The spectrum is that of independent particles, without local fields or spin–orbit coupling. The free electrons' damping isn't calculated, but taken as 0.1 eV. The transitions between bands are smeared by 0.1 eV, and their lifetimes, which would smooth peaks and dips, are left out.", "A reflectance is a flat surface's at normal incidence, and the colour is that of its mirror reflection in daylight. They and ε are means over polarisations. The film is free-standing and has that mean ε, and the sunlight is AM1.5G. The sphere is far smaller than the wavelength, and a value for a range is a mean over photon energy.", "The lowest plasmon is taken as the first energy at which ε₁ rises through zero with an ε₂ under 2, or under 5 if that zero is sharp. The strongest peak of energy loss can lie far higher. Over 8 eV ε₁ often grazes zero, so the plasmon can be many eV wide, and another zero could have counted. Its energy hasn't been tested against measurement."], "caution": "The crystal's structure or ground state is in some doubt; see the notes after the results.", "values": {"unscreened_plasma_energy_of_free_electrons_eV": 4.26, "least_unscreened_plasma_energy_over_polarisations_eV": 4.19, "polarisation_of_plasmon_and_onset": "none, as they are those of the mean ε", "lowest_plasmon_eV": 14.27, "interband_onset_eV": null, "reflectance_percent": {"450 nm": 47, "550 nm": 53, "633 nm": 56, "650 nm": 57}, "permittivity_at_633_nm": {"ε1": -1.9, "ε2": 21}, "interband_ε2": {"0.5 eV": 13, "0.75 eV": 20, "1 eV": 27, "1.25 eV": 32, "1.5 eV": 36, "2 eV": 20, "3 eV": 12, "5 eV": 13}, "plasmonic_quality_−ε1/ε2_at_633_nm": 0.09, "colour_CIELAB": {"L*": 78, "a*": 0, "b*": 6, "C*": 6}, "sunlight_absorbed_by_an_opaque_piece_percent": 44, "daylight_through_a_10_nm_film_percent": 24, "width_of_hyperbolic_range_eV": 0.0, "absorption_of_a_small_sphere_in_water_um2_per_um3": {"400 to 700 nm": 16, "700 to 1350 nm": 4.0}, "mean_interband_ε2_from_800_to_2500_nm": 26}, "structure": {"cell": {"a": 3.264, "c": 6.613}, "sites": [["Sc", "2g", 0, 0, 0.2389], ["Ir", "1c", 0.5, 0.5, 0], ["Ga", "1d", 0.5, 0.5, 0.5]], "relaxed_in": "r²SCAN", "starting_structure": "a calculated one from the Open Quantum Materials Database"}, "ground_state": {"method": "r²SCAN", "program": "dft", "energy_above_hull_meV_per_atom": 15, "magnetic_order": "none"}, "notes_on_the_results": {"notes": ["The free electrons' plasma energy is 4.26 eV (4.2 across c and 4.4 along c). The mean ε₁ first rises through zero at 0.69 eV, but with an ε₂ of 23 that is too damped to count as a plasmon. The lowest zero that is sharp, or has little loss, is the plasmon at 14.27 eV.", "Up to 8 eV, the mean ε₂ of the transitions between bands has local peaks of 36 at 1.5 eV and 18 at 4.6 eV. It is already over 1 at 0.3 eV, the lowest energy that is looked at, so no onset is given. A clear window, in which it stays under 1 just above the plasmon, is looked for only where the plasmon lies under 5 eV.", "The absorption of a small sphere of it in water has no strong, clear peak between 0.5 and 5 eV, but rises to 40 μm² per μm³ by 5 eV. The sphere's plasmon needs ε₁ near −3.5 and a small ε₂.", "From 2.62 eV to 3.29 eV, ε₁ is negative for one polarisation and positive for another, and that is the widest of several such stretches. But to count as hyperbolic it has to be larger in size than ε₂ in both, and no such range is 0.05 eV wide. Within that stretch it comes nearest at 2.92 eV, where ε is 1.5 + 13i across c and −1.4 + 13i along c.", "The remaining notes are on the crystal's structure and ground state.", "Learned potentials relaxed some other structures of this formula and put them higher, and DFT didn't calculate them, so one may still be lower."]}, "run_times": {"this_property": ["r²SCAN single point with independent-particle optics (4 atoms, 800 k-points, 37 empty bands, k·p interpolation between the k-points): 12 min on 4 vCPUs (AMD EPYC)."]}}